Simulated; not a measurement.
{"formula": "Y2NiAu", "space_group": "P2_1/m", "property": "orbital make-up of the electronic states", "method": {"name": "r²SCAN, with Löwdin's projections of the states", "program": "our DFT code", "known_error": "In our tests on 61 crystals, our DFT code and VASP agreed within 0.05 eV on a centre and 1 point on a share nine times in ten, but another choice of orbitals often changes a share by 10 to 60% of itself, and typically moves a centre by 0.1 eV, or by 0.3 for an early metal's d and 0.7 for a metal's p."}, "notes": ["Our DFT code projects the states on free atoms' orbitals, made orthogonal by Löwdin's method, and our own script averages over energy, so counts and shares are approximate.", "A shell's centre is the mean energy of the middle 80% of its filled states, over all its element's atoms, and its marks are the means around their 10% and 90% points. Its count includes its share of the bonds, so a formally empty shell has one too.", "Energies are from the Fermi level, and states are counted down to −12 eV, or −17 for Y 4d. A shell may have gaps between its marks, so its centre is a mean and needn't be a level. Weight in a distant band can pull a mark far out, and the centre too.", "Densities of states are of both spins, and are converged to about 5%, except beside narrow peaks and in dips. Those at the Fermi level are averaged over about 0.1 eV, so beside a steep edge they take in its tail.", "The rest of the states lies in shells that aren't named, such as most elements' outer s, or in no orbital, as between the atoms. Most metals' empty p shells aren't projected on, so their neighbours' counts and shares take in part of that weight.", "The d shell of Y is wide enough to take in part of the neighbours' states, so its weight in the filled states and at the Fermi level can be too high.", "These states are calculated without spin–orbit coupling, which would split Au 5d."], "values": {"filled_shells": {"Y 4d": {"electrons_per_atom": 2.1, "centre_eV": -2.11, "lower_mark_eV": -5.4, "upper_mark_eV": -0.3}, "Ni 3d": {"electrons_per_atom": 8.9, "centre_eV": -1.64, "lower_mark_eV": -2.1, "upper_mark_eV": -1.2}, "Au 5d": {"electrons_per_atom": 9.5, "centre_eV": -5.42, "lower_mark_eV": -5.7, "upper_mark_eV": -4.8}}, "states_at_the_fermi_level_per_eV_per_atom": 0.61, "mean_states_per_eV_per_atom_in_ranges_from_the_fermi_level": {"−1.5 to 0 eV": 0.8, "−0.3 to 0 eV": 0.64, "0 to 0.3 eV": 0.71, "0 to 1.5 eV": 0.87}, "shares_at_the_fermi_level_percent": {"Y 4d": 63, "Ni 3d": 11, "Au 5d": 2, "the rest": 25}, "states_at_the_fermi_level_per_eV_per_atom_of_its_element": {"Y 4d": 0.76, "Ni 3d": 0.27, "Au 5d": 0.045}}, "structure": {"cell": {"a": 5.583, "b": 4.435, "c": 7.609, "beta": 110.68}, "sites": [["Y", "2e", 0.2121, 0.25, 0.4332], ["Y", "2e", 0.2286, 0.25, 0.9261], ["Ni", "2e", 0.6565, 0.25, 0.2903], ["Au", "2e", 0.659, 0.25, 0.7868]], "relaxed_in": "r²SCAN", "starting_structure": "a calculated one from the Alexandria database"}, "ground_state": {"method": "r²SCAN", "program": "our DFT code", "energy_above_hull_meV_per_atom": 22, "magnetic_order": "none"}, "notes_on_the_results": {"notes": ["Within 1.5 eV of the Fermi level the density of states, per eV and atom and averaged over about 0.1 eV, is highest (3.75) at the lower end of that range. Within 1.5 eV of the Fermi level it is lowest (0.41) at −1.00 eV."]}, "run_times": {"this_property": ["Our DFT code, r²SCAN single point with density of states (8 atoms, 280 k-points, 1,755-point k-mesh for the density of states): 34 s on 16 vCPUs (AMD EPYC)."]}}